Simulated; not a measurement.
{"formula": "PdGe2", "space_group": "Cmce", "property": "Bader charges", "method": {"name": "r²SCAN, with Bader's analysis of the density", "program": "our DFT code", "known_error": "In our tests on over 100 crystals, our DFT code's and VASP's mean charges of an element differed by 0.01 e in the median, and by about 0.3 e at most, in perchlorates, where our DFT code's match a calculation with all the electrons."}, "notes": ["Sites are numbered by element in the order of the structure's list, and are given only where an element's atoms differ by 0.05 e or more.", "A Bader charge is not an oxidation state: in a salt it's usually smaller, and in an alloy it also counts how the atoms share the space.", "Our own script averages the atoms' charges, and gives any maximum of the density on a bond between two like atoms of a non-metal or metalloid to those atoms.", "Electrons between the atoms, as in an electride, count as an atom's unless the density has a maximum there."], "caution": "The crystal's structure or ground state is in some doubt; see the notes after the results.", "values": {"mean_charges_e": {"Pd": -0.51, "Ge": 0.25}, "charges_of_unlike_sites_e": {"Ge1": 0.28, "Ge2": 0.23}, "mean_basin_volumes_Å3": {"Pd": 17.4, "Ge": 17.4}}, "structure": {"cell": {"a": 11.619, "b": 5.998, "c": 5.989}, "sites": [["Pd", "8d", 0.1173, 0, 0], ["Ge", "8e", 0.25, 0.2442, 0.25], ["Ge", "8f", 0, 0.1493, 0.3495]], "relaxed_in": "r²SCAN", "starting_structure": "a calculated one from the Alexandria database"}, "ground_state": {"method": "r²SCAN", "program": "our DFT code", "energy_above_hull_meV_per_atom": 137, "magnetic_order": "none"}, "notes_on_the_results": {"notes": ["The remaining notes are on the crystal's structure and ground state.", "Another structure of this formula, one built by analogy with a form of PtGe₂, in space group Pnnm, lies 32 meV per atom below the crystal."]}, "run_times": {"this_property": ["Our DFT code, r²SCAN single point with Bader charges (12 atoms, 560 k-points): 13 s on 16 vCPUs (AMD EPYC)."]}}